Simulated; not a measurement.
{"formula": "C13H9BrN4", "space_group": "Cc", "property": "relaxed structure and formation energy", "method": {"name": "r²SCAN+rVV10", "program": "dft", "known_error": "On molecular and organic crystals with hydrogen in our tests, none with a Hubbard U, it put 14 formation energies 0.1 eV per atom below their measured enthalpies, and made volumes 5% too small, on average. Its competing phases and elements may have used any of our builds. Put on one zero, their energies agreed within 0.13 meV per atom in nine of ten, but about one magnetic run in fifty ended in another state."}, "notes": ["The hull is built from a list of measured and predicted phases of these elements, in the same method. Most of those were relaxed by a learned potential and then loosely by DFT, which in a few left the potential's cell as it was.", "The formation energy leaves out zero-point energy, which matters with so much hydrogen.", "The cohesive energy is relative to free atoms, and not to free molecules.", "An organic compound can lie far above the hull and still keep, since its bonds change only over high barriers.", "The groups are judged by their atoms' distances, and leave out bonds to metals.", "A label such as C1 counts that element's sites, in the structure's order.", "The formation energy is relative to graphite, H₂ molecules, N₂ molecules and solid Br₂.", "Our list of phases has no other structure of this formula, so none was compared.", "In a crystal of molecules, the gap in r²SCAN+rVV10 was typically 35 to 45% narrower than by G₀W₀ in our tests."], "values": {"formation_energy_eV_per_atom": 0.088, "energy_above_hull_meV_per_atom": 318, "cohesive_energy_eV_per_atom": 5.17, "band_gap_eV": 3.02, "gap_is_direct": false, "least_direct_gap_eV": 3.04, "density_g_per_cm3": 1.73, "volume_Å3_per_atom": 10.69, "magnetic_order": "none", "covalent_groups_of_non_metals_per_formula_unit": {"C13H9BrN4": 1}, "dimensions_of_bonding": 0, "is_polar": true, "nearest_neighbours_Å": {"C–H": 1.08, "N–N": 1.3, "C–N": 1.33, "C–C": 1.38, "C–Br": 1.9}, "neighbours": {"C1, C2, C3, C5, C6, C7, C8, C12 and C13": "1 H at 1.08 to 1.09 Å and 2 C at 1.38 to 1.40 Å (C–C–C 119 to 120°)", "C4": "2 C at 1.39 Å (122° apart) and 1 Br at 1.90 Å", "C9": "2 C at 1.39 Å and 1 N at 1.41 Å", "C10": "2 N at 1.33 and 1.36 Å and 1 C at 1.45 Å", "C11": "3 C (2 at 1.40 and 1 at 1.45 Å)", "H1, H2, H3, H4, H5, H6, H7, H8 and H9": "1 C at 1.08 to 1.09 Å", "N1": "2 N at 1.33 Å and 1 C at 1.41 Å", "N2": "2 N at 1.30 and 1.33 Å (106° apart)", "N3 and N4": "1 N at 1.30 to 1.33 Å and 1 C at 1.33 to 1.36 Å (N–N–C 102 to 107°)", "Br": "1 C at 1.90 Å"}, "lowest_mixture_of_other_formulas": [{"formula": "C", "share_of_atoms": 0.444}, {"formula": "NH4Br", "space_group": "P-43m", "share_of_atoms": 0.222, "formation_energy_eV_per_atom": -0.6, "structure_is_from": "the Materials Project"}, {"formula": "C3H6N6", "space_group": "P2_1/c", "share_of_atoms": 0.185, "formation_energy_eV_per_atom": -0.23}, {"formula": "NH3", "space_group": "P2_13", "share_of_atoms": 0.148, "formation_energy_eV_per_atom": -0.365, "structure_is_from": "the Materials Project"}], "energy_above_that_mixture_meV_per_atom": 318}, "structure": {"cell": {"a": 10.846, "b": 10.996, "c": 9.693, "beta": 93.03}, "sites": [["C", "4a", 0, 0.0684, 0], ["C", "4a", 0.0168, 0.2754, 0.0799], ["C", "4a", 0.0314, 0.1515, 0.1047], ["C", "4a", 0.1906, 0.2966, 0.6129], ["C", "4a", 0.2096, 0.3901, 0.7078], ["C", "4a", 0.2168, 0.1764, 0.6464], ["C", "4a", 0.2535, 0.3619, 0.8411], ["C", "4a", 0.2604, 0.1483, 0.7794], ["C", "4a", 0.2776, 0.2412, 0.8756], ["C", "4a", 0.3928, 0.2225, 0.2129], ["C", "4a", 0.441, 0.2664, 0.3465], ["C", "4a", 0.4557, 0.3909, 0.3713], ["C", "4a", 0.4716, 0.1833, 0.4518], ["H", "4a", 0.0084, 0.0285, 0.5193], ["H", "4a", 0.0386, 0.3412, 0.1608], ["H", "4a", 0.0667, 0.1199, 0.2052], ["H", "4a", 0.1902, 0.4836, 0.6793], ["H", "4a", 0.2061, 0.105, 0.5699], ["H", "4a", 0.2675, 0.4327, 0.9177], ["H", "4a", 0.2835, 0.0554, 0.8063], ["H", "4a", 0.4314, 0.4549, 0.2894], ["H", "4a", 0.4591, 0.0868, 0.4334], ["N", "4a", 0.3213, 0.2114, 0.0114], ["N", "4a", 0.3359, 0.0971, 0.0537], ["N", "4a", 0.3551, 0.293, 0.1069], ["N", "4a", 0.3813, 0.1027, 0.1807], ["Br", "4a", 0.1253, 0.3323, 0.4317]], "relaxed_in": "r²SCAN+rVV10", "before_relaxation": {"source": "a measured one from the Crystallography Open Database", "space_group": "Cc", "cell": {"a": 11.253, "b": 11.145, "c": 10.015, "beta": 96.67}, "sites": [["C", "4a", 0, 0.0723, 0], ["C", "4a", 0.016, 0.2736, 0.0795], ["C", "4a", 0.0294, 0.1512, 0.1037], ["C", "4a", 0.1907, 0.295, 0.6209], ["C", "4a", 0.2061, 0.3852, 0.7172], ["C", "4a", 0.2209, 0.1805, 0.6535], ["C", "4a", 0.2508, 0.3575, 0.8486], ["C", "4a", 0.2651, 0.1514, 0.7844], ["C", "4a", 0.2793, 0.2396, 0.8792], ["C", "4a", 0.3936, 0.2226, 0.2166], ["C", "4a", 0.4403, 0.2661, 0.3487], ["C", "4a", 0.4551, 0.3889, 0.3736], ["C", "4a", 0.4712, 0.1892, 0.455], ["H", "4a", 0.0106, 0.0095, 0.5155], ["H", "4a", 0.0374, 0.329, 0.1475], ["H", "4a", 0.0579, 0.1232, 0.189], ["H", "4a", 0.1865, 0.464, 0.6937], ["H", "4a", 0.2121, 0.121, 0.588], ["H", "4a", 0.2612, 0.4168, 0.9142], ["H", "4a", 0.2849, 0.0725, 0.8073], ["H", "4a", 0.4348, 0.4442, 0.3051], ["H", "4a", 0.4608, 0.1073, 0.4404], ["N", "4a", 0.3231, 0.2107, 0.0145], ["N", "4a", 0.3363, 0.0989, 0.0591], ["N", "4a", 0.3582, 0.2906, 0.1119], ["N", "4a", 0.3811, 0.1041, 0.1864], ["Br", "4a", 0.1251, 0.3323, 0.4438]]}}, "measured": ["Measured at an unlisted temperature: a = 11.253 Å, b = 11.145 Å, c = 10.015 Å and β = 96.67° (Rajamanickam et al., The Journal of organic chemistry, 2020; COD 4037843). The relaxed volume is 7.5% smaller. In the measured cell, the relaxed fractional coordinates put every atom but H within 0.09 Å of its measured place, and every H within 0.25 Å. A measured place of H is often rough, above all where it was found with X-rays, which hardly see H and put it too near the atom that it is bonded to."], "notes_on_the_results": {"notes": ["DFT reaches this structure both by itself and after a learned potential has taken the relaxation's first steps. No distortion of lower symmetry was looked for, except any that an order of spins or orbitals brings, so the crystal may be unstable against one.", "Its volume ends 7% smaller than in the measured structure from which it began. The calculation leaves out thermal and zero-point expansion.", "The strongest bonds, judged by their lengths, form separate C₁₃H₉N₄Br groups, and the shortest contact between those is H–H at 2.33 Å. Between atoms other than H it is C–N at 3.22 Å.", "No moments survive from a start with parallel spins.", "The band gap is indirect, from the zone-boundary point k = (0, 1, 0) to a point near k = (0.32, 0, −0.28). The least direct gap lies at Γ. Here k is in the reciprocal axes of the conventional cell."]}, "run_times": {"relaxation_and_ground_state": ["The learned potential PET-MAD, first guess at the structure, which DFT may not use (54 atoms): 20 s on 4 vCPUs (Intel Xeon).", "r²SCAN+rVV10 single point, 2 runs (54 atoms, 18 k-points, spin-polarised): 17 to 19 s each on 16 vCPUs (AMD EPYC).", "r²SCAN+rVV10 relaxation, 5 runs (54 atoms): from 15 s (18 k-points, 2 steps) to 42 s (18 k-points, 13 steps) on 16 vCPUs (AMD EPYC), summing to 2.1 min.", "r²SCAN+rVV10 single point with band energies, 2 runs (54 atoms, 18 k-points): 20 s (bands at 30 k-points) and 26 s (bands at 53 k-points) on 16 vCPUs (AMD EPYC).", "Together these used 57 vCPU-minutes."]}}